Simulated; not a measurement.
{"formula": "Zr3Zn3O", "space_group": "Fd-3m", "property": "magnetic ground state among collinear orders", "method": {"name": "r²SCAN", "program": "dft", "known_error": "On metals with no moment on V to Ni or in an f shell in our tests, it told rightly whether a magnet has a net moment or is an antiferromagnet in 4 of 7, gave moments to 7 of 18 that have no magnetic order, and made weak magnets' moments several times too large. Its competing phases and elements may have used one too. Put on one zero, their energies agreed within 0.13 meV per atom in nine of ten, but about one magnetic run in fifty ended in another state."}, "notes": ["The moments are spins alone, and a site's is that within a sphere whose radius is about 0.4 of its atom's shortest bond.", "This is the lowest state found from eight collinear starts."], "caution": "Some of these results are doubtful; see the notes after them.", "values": {"magnetic_order": "ferromagnetic", "kind_of_order_is_decided_in_this_method": false, "net_moment_μB_per_formula_unit": 0.32, "magnetisation_T": 0.034, "site_moments_μB": {"Zr": 0.04}, "spin_polarisation_at_fermi_level_percent": -9}, "structure": {"origin_choice": 2, "cell": {"a": 12.08}, "sites": [["Zr", "48f", 0.4379, 0.125, 0.125], ["Zn", "16c", 0, 0, 0], ["Zn", "32e", 0.206, 0.206, 0.206], ["O", "16d", 0.5, 0.5, 0.5]], "relaxed_in": "r²SCAN", "starting_structure": "a calculated one from the Alexandria database"}, "ground_state": {"method": "r²SCAN", "program": "dft", "energy_above_hull_meV_per_atom": 14}, "notes_on_the_results": {"notes": ["Its moments are too faint for the states to be ranked, so the kind of order isn't decided.", "The polarisation is averaged over about 0.1 eV, and is negative since it favours the minority spin.", "The pairs that O bridges at over 140° are Zr–O–Zr at 4.53 Å (180°). DFT often gives a metal weak moments that the real one lacks, so this one's may not be real."]}}